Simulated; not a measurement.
{"material": "amorphous Ge₃₅As₃₀Se₃₅", "family": "selector and phase-change alloys", "design": {"base": "As", "second": "Se", "second_percent": 35, "third": "Ge", "third_percent": 35, "fourth": null, "fourth_percent": 0}, "nominal_atomic_percent": {"As": 30.0, "Ge": 35.0, "Se": 35.0}, "method": "One cell of this glass, which learned potentials quenched from the melt and DFT then relaxed. One cell's values scatter about the glass's. The melts were cooled under a load, which was chosen to bring six trial glasses near their measured densities. So fast a quench leaves more disorder than a real glass has, and the composition may really crystallise or unmix. VASP then calculated the cells in r²SCAN+rVV10 at one k-point, without spin. A cell counts as relaxed if no force is over 0.15 eV/Å. A learned potential proposes how the ions follow a strain or a field, and directions in which it slides are pinned. That can leave one cell's modulus a fifth too high. The moduli are Voigt's averages, an upper bound. Neighbours are counted within 0.4 Å of the sum of their covalent radii but not across four-membered rings, and their means are over the atoms. The mean bond length averages each kind of bond's median. The formation energy is from the elements' crystals and molecules, whose runs had their own cutoff and k-meshes, with no correction. The electrons' responses are plain r²SCAN's. The spectrum is of independent electrons on a finer mesh, with the empty bands raised by HSE06's shift. Tauc's line is fitted where α is 100,000 to 400,000 per cm. The index is at 1550 nm, from that spectrum alone. The index leaves out the defects' absorption, below the Tauc gap or under 0.25 eV in r²SCAN. A nearly gapless cell's index can be a fifth from the others'.", "check_against_measurements": {"summary": "Against measurements on chalcogenide films and glasses, this method's mean error, and its root-mean-square error in a change, were: density 3% low and 4% (32 cases, and 1 with no value); Young's modulus 14% low and 20% (32 cases); index 7% high and 11% (18 cases); dielectric constant κ 4% high and 24% (8 cases, and 2 with no value); Tauc gap 22% low and 29% (27 cases). Over amorphous materials of all sorts, they were 1% high and 2% for 50 bond lengths, and 1% high and 13% for 53 coordination numbers. Between like materials the Tauc gap did no better than predicting no change. There were too few cases to judge dielectric constant κ. No formation energy or thermal conductivity was compared.", "properties": {"density": {"bar": "met", "least_change_taken_as_resolved": "10%"}, "Young's modulus": {"bar": "missed, with an error in a change of 20%, against a bar of 13% and 44% for predicting no change", "least_change_taken_as_resolved": "22%"}, "refractive index": {"bar": "missed, with an error in a change of 11%, against a bar of 3.5% and 22% for predicting no change", "least_change_taken_as_resolved": "13%"}, "mean bond length": {"bar": "missed, with an error in a change of 2.7% among films, against a bar of 2% and 22% for predicting no change", "least_change_taken_as_resolved": "4%"}, "mean coordination number": {"bar": "missed, with an error in a change of 13% (15% among films), against a bar of 10% and 69% for predicting no change", "least_change_taken_as_resolved": "17%"}}, "failed": {"Tauc gap, between like materials": "an error in a change of 29%, against a bar of 9% and 24% for predicting no change"}}, "atoms_in_the_cell": {"As": 30, "Ge": 35, "Se": 35}, "density_g_per_cm3": 4.725, "youngs_modulus_gpa": 29.114, "mean_coordination": 3.02, "mean_bond_length_angstrom": 2.444, "formation_energy_ev_per_atom": -0.054, "bulk_modulus_gpa": 21.962, "shear_modulus_gpa": 11.381, "failures": [], "structure_from_the_learned_potential": {"cubic_cell_side_angstrom": 13.829, "positions_angstrom": {"As": [[1.961, 8.381, 9.017], [0.475, 6.568, 8.229], [6.834, 8.94, 3.601], [0.156, 0.945, 6.861], [8.089, 8.291, 5.641], [3.567, 8.3, 1.55], [0.622, 9.962, 0.575], [5.584, 6.129, 1.241], [8.37, 10.259, 7.089], [0.256, 9.08, 2.896], [6.229, 11.051, 10.747], [6.291, 11.503, 6.696], [1.941, 5.151, 6.706], [7.296, 13.49, 7.703], [11.637, 0.72, 12.548], [10.731, 10.156, 13.051], [9.011, 4.074, 5.335], [12.336, 11.314, 0.679], [13.338, 6.907, 1.879], [11.325, 7.791, 13.133], [13.791, 7.78, 13.398], [0.444, 0.769, 9.282], [7.854, 6.715, 0.327], [6.739, 6.501, 3.38], [5.242, 7.977, 8.551], [10.922, 7.58, 1.743], [4.981, 5.95, 5.024], [1.434, 6.504, 4.656], [8.051, 3.121, 7.45], [3.546, 9.246, 7.327]], "Ge": [[3.368, 7.841, 5.282], [11.158, 12.71, 4.476], [3.708, 5.871, 10.389], [6.198, 12.094, 4.079], [10.721, 2.314, 5.165], [10.632, 5.51, 6.525], [11.827, 10.79, 10.996], [6.172, 13.336, 9.902], [7.936, 13.37, 13.227], [13.318, 1.041, 2.474], [5.544, 0.898, 6.589], [11.565, 1.04, 7.099], [0.258, 10.042, 8.409], [2.32, 2.937, 4.21], [0.94, 12.183, 9.477], [9.026, 4.509, 0.184], [3.973, 0.014, 11.045], [13.656, 7.643, 6.09], [2.865, 1.169, 9.143], [4.868, 3.299, 4.245], [0.217, 3.373, 6.278], [11.525, 3.253, 12.552], [4.334, 9.298, 3.588], [5.839, 3.681, 1.878], [7.672, 5.394, 8.328], [8.219, 11.138, 12.177], [2.665, 2.413, 0.97], [6.438, 6.883, 6.787], [6.188, 12.485, 1.133], [6.958, 7.04, 11.874], [10.087, 0.458, 10.663], [4.878, 9.645, 0.086], [11.756, 9.781, 2.444], [1.412, 3.767, 11.697], [7.083, 9.541, 9.056]], "Se": [[9.998, 0.291, 0.389], [7.242, 10.168, 0.527], [3.808, 11.566, 3.957], [2.32, 4.419, 2.177], [8.071, 2.923, 1.667], [6.095, 0.814, 4.298], [12.273, 4.273, 7.679], [4.196, 11.9, 13.604], [11.314, 4.238, 0.907], [4.897, 2.058, 0.347], [9.762, 6.495, 8.524], [6.429, 5.066, 10.489], [2.443, 3.627, 9.494], [0.079, 10.018, 6.046], [3.21, 0.62, 6.777], [10.073, 12.06, 9.89], [11.483, 7.253, 5.165], [13.423, 12.839, 3.828], [8.539, 8.352, 10.699], [10.932, 12.611, 6.835], [2.849, 5.359, 12.647], [12.779, 3.197, 4.156], [4.866, 8.224, 11.894], [9.906, 0.722, 3.634], [12.074, 9.118, 9.357], [5.68, 3.258, 6.931], [0.025, 11.784, 11.645], [2.082, 0.873, 2.739], [1.193, 1.799, 13.023], [10.717, 2.081, 9.08], [10.047, 10.742, 3.815], [9.43, 4.019, 11.704], [7.74, 0.975, 11.253], [13.048, 4.542, 11.232], [3.26, 11.795, 9.81]]}}, "structure_relaxed_by_dft": {"cubic_cell_side_angstrom": 13.847, "positions_angstrom": {"As": [[1.878, 8.27, 9.045], [0.434, 6.444, 8.107], [7.058, 8.795, 3.676], [0.265, 0.828, 6.684], [8.174, 8.237, 5.822], [3.433, 8.357, 1.806], [0.314, 10.092, 0.483], [5.615, 6.088, 1.33], [8.44, 10.248, 7.224], [0.235, 9.159, 2.812], [6.266, 11.084, 10.964], [6.331, 11.498, 6.782], [2.041, 5.229, 6.596], [7.306, 13.49, 7.863], [11.692, 0.888, 12.343], [10.471, 10.213, 13.06], [9.032, 3.974, 5.423], [12.019, 11.371, 0.755], [13.351, 6.969, 1.753], [11.039, 7.801, 13.187], [13.51, 7.912, 13.24], [0.448, 0.701, 9.137], [7.834, 6.663, 0.366], [6.774, 6.336, 3.533], [5.216, 8.12, 8.716], [10.886, 7.523, 1.792], [4.985, 5.937, 5.29], [1.627, 6.692, 4.588], [8.124, 3.148, 7.677], [3.481, 9.359, 7.486]], "Ge": [[3.545, 7.973, 5.431], [11.275, 12.602, 4.589], [3.811, 5.767, 10.154], [6.829, 12.167, 4.34], [10.76, 2.198, 5.085], [10.768, 5.344, 6.556], [11.63, 10.905, 11.02], [6.177, 13.354, 10.065], [7.921, 0.027, 13.585], [13.289, 0.935, 2.287], [5.647, 0.997, 6.756], [11.717, 1.078, 7.029], [0.176, 9.96, 8.504], [2.561, 2.863, 3.937], [0.879, 12.133, 9.501], [9.02, 4.491, 0.105], [3.912, 13.813, 11.153], [13.716, 7.606, 6.009], [2.906, 1.053, 9.12], [5.133, 3.155, 4.121], [0.661, 3.187, 5.793], [11.571, 3.393, 12.411], [4.585, 9.309, 3.66], [5.733, 3.589, 1.701], [7.783, 5.469, 8.434], [8.081, 11.487, 12.632], [2.583, 2.469, 0.732], [6.432, 6.968, 6.979], [5.477, 12.574, 1.368], [6.924, 7.054, 11.959], [10.04, 0.61, 10.565], [4.698, 9.59, 0.22], [11.698, 9.73, 2.518], [1.378, 3.86, 11.528], [7.14, 9.593, 9.235]], "Se": [[10.264, 0.484, 0.33], [6.965, 10.426, 0.835], [4.423, 11.737, 3.673], [2.076, 4.385, 2.009], [8.004, 2.878, 1.533], [6.39, 0.937, 4.49], [12.548, 4.055, 7.361], [3.801, 11.741, 13.572], [11.335, 4.285, 0.787], [4.76, 2.277, 13.732], [9.968, 6.442, 8.53], [6.458, 5.063, 10.564], [2.467, 3.559, 9.377], [13.824, 9.996, 6.149], [3.349, 0.481, 6.787], [9.913, 12.18, 9.912], [11.619, 6.972, 5.02], [13.475, 12.751, 3.715], [8.554, 8.255, 10.721], [11.141, 12.613, 6.956], [2.765, 5.543, 12.415], [12.784, 2.99, 3.904], [4.831, 8.222, 12.029], [9.85, 0.461, 3.739], [11.996, 9.136, 9.509], [5.695, 3.247, 7.453], [13.649, 11.921, 11.661], [2.093, 0.841, 2.494], [1.094, 1.868, 12.82], [10.874, 2.202, 8.983], [10.162, 10.58, 4.128], [9.45, 4.122, 11.609], [7.72, 1.082, 11.309], [13.053, 4.694, 11.07], [3.168, 11.707, 9.973]]}}, "run_times": ["melt and quench on a learned NEP in LAMMPS, and an anneal on PET-MAD-S 1.6, 6 runs (100 atoms): 912 to 1,420 s each on 4 vCPUs (AMD EPYC).", "r²SCAN+rVV10 relaxation in VASP, 6 runs (100 atoms): 367 to 1,261 s each on 16 vCPUs (AMD EPYC, Intel Xeon).", "r²SCAN response to a field in VASP, with no result: 5,042 s on 16 vCPUs (AMD EPYC).", "r²SCAN+rVV10 elastic constants in VASP, 6 runs (100 atoms): 660 to 935 s each on 16 vCPUs (AMD EPYC, Intel Xeon).", "HSE06 levels in VASP, 4 runs (100 atoms): 119 to 223 s each on 16 vCPUs (AMD EPYC, Intel Xeon).", "r²SCAN optical spectrum in VASP, 4 runs (100 atoms): 542 to 663 s each on 16 vCPUs (AMD EPYC, Intel Xeon).", "r²SCAN response to a field in VASP, 3 runs (100 atoms): 1,212 to 2,879 s each on 16 vCPUs (AMD EPYC, Intel Xeon).", "r²SCAN+rVV10 force constants in VASP, 3 runs (100 atoms): 396 to 554 s each on 16 vCPUs (AMD EPYC, Intel Xeon)."]}